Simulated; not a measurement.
{"formula": "PbTaSe2", "space_group": "P-6m2", "property": "Bader charges", "method": {"name": "r²SCAN, with Bader's analysis of the density", "program": "our DFT code", "known_error": "In our tests on over 100 crystals, our DFT code's and VASP's mean charges of an element differed by 0.01 e in the median, and by about 0.3 e at most, in perchlorates, where our DFT code's match a calculation with all the electrons."}, "notes": ["A Bader charge is not an oxidation state: in a salt it's usually smaller, and in an alloy it also counts how the atoms share the space.", "Our own script averages the atoms' charges, and gives any maximum of the density on a bond between two like atoms of a non-metal or metalloid to those atoms.", "Electrons between the atoms, as in an electride, count as an atom's unless the density has a maximum there.", "The values leave out spin–orbit coupling."], "caution": "The crystal's structure or ground state is in some doubt; see the notes after the results.", "values": {"mean_charges_e": {"Pb": 0.43, "Ta": 1.51, "Se": -0.97}, "mean_basin_volumes_Å3": {"Pb": 29.1, "Ta": 14.5, "Se": 25.1}}, "structure": {"cell": {"a": 3.471, "c": 8.982}, "sites": [["Pb", "1a", 0, 0, 0], ["Ta", "1b", 0, 0, 0.5], ["Se", "2h", "1/3", "2/3", 0.3157]], "relaxed_in": "r²SCAN", "starting_structure": "a calculated one from the Open Quantum Materials Database"}, "ground_state": {"method": "r²SCAN", "program": "our DFT code", "energy_above_hull_meV_per_atom": 73, "magnetic_order": "none"}, "notes_on_the_results": {"notes": ["The remaining notes are on the crystal's structure and ground state.", "The crystal lies 73 meV per atom above another structure of this formula, one built by analogy with a form of PbTaS₂, in space group P6_3/mmc.", "Another structure of this formula, a measured one (COD 1537921) in space group P-6m2 too but with its atoms arranged differently, lies 72 meV per atom below the crystal."]}, "run_times": {"this_property": ["Our DFT code, r²SCAN single point with Bader charges (4 atoms, 2,888 k-points): 26 s on 4 vCPUs (AMD EPYC)."]}}